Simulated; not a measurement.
{"formula": "La2Rh4GeP3", "space_group": "P-4m2", "property": "relaxed structure and formation energy", "method": {"name": "r²SCAN", "program": "dft", "known_error": "On compounds other than oxides and halides in our tests, it missed measured formation enthalpies by 0.06 eV per atom and volumes by 1.6% on average. Its competing phases and elements may have used any of our builds. Put on one zero, their energies agreed within 0.13 meV per atom in nine of ten, but about one magnetic run in fifty ended in another state."}, "notes": ["A learned potential took the relaxation's first steps, and DFT finished it. No distortion of lower symmetry was looked for, except any that an order of spins or orbitals brings, so the crystal may be unstable against one.", "The hull is built from a list of measured and predicted phases of these elements, in the same method. Most of those were relaxed by a learned potential and then loosely by DFT, which in a few left the potential's cell as it was.", "In our tests the cohesive energies of 22 transition metals missed by 0.4 eV per atom on average, and a compound carries its elements' errors in proportion.", "The states at the Fermi level are averaged over about 0.1 eV.", "A label such as Rh1 counts that element's sites, in the structure's order.", "Our list of phases has no other structure of this formula, so none was compared.", "The calculation leaves out spin–orbit coupling, which is strong on Rh, and can change or remove the moments, and with them the order and any gap."], "caution": "Some of these results are doubtful; see the notes after them.", "structure": {"cell": {"a": 4.213, "c": 9.752}, "sites": [["La", "2g", 0, 0.5, 0.2547], ["Rh", "1a", 0, 0, 0], ["Rh", "1b", 0.5, 0.5, 0], ["Rh", "2g", 0, 0.5, 0.6234], ["Ge", "1c", 0.5, 0.5, 0.5], ["P", "1d", 0, 0, 0.5], ["P", "2g", 0, 0.5, 0.8685]], "relaxed_in": "r²SCAN", "before_relaxation": {"source": "a calculated one from the Alexandria database", "space_group": "P-4m2", "cell": {"a": 4.199, "c": 9.918}, "sites": [["La", "2g", 0, 0.5, 0.2531], ["Rh", "1a", 0, 0, 0], ["Rh", "1b", 0.5, 0.5, 0], ["Rh", "2g", 0, 0.5, 0.6271], ["Ge", "1c", 0.5, 0.5, 0.5], ["P", "1d", 0, 0, 0.5], ["P", "2g", 0, 0.5, 0.8667]]}}, "values": {"formation_energy_eV_per_atom": -1.139, "energy_above_hull_meV_per_atom": 36, "cohesive_energy_eV_per_atom": 5.5, "band_gap_eV": 0.0, "states_at_fermi_level_per_eV_per_atom": 0.59, "unenhanced_sommerfeld_coefficient_mJ_per_K2_per_mol_of_atoms": 1.38, "density_g_per_cm3": 8.2, "volume_Å3_per_atom": 17.31, "magnetic_order": "ferromagnetic", "kind_of_order_is_decided_in_this_method": false, "net_moment_μB_per_formula_unit": 0.7, "dimensions_of_bonding": 3, "is_polar": false, "nearest_neighbours_Å": {"Rh–P": 2.39, "Rh–Ge": 2.43, "La–Ge": 3.19}, "neighbours": {"La": "2 Ge at 3.19 Å, 6 P (2 at 3.19 and 4 at 3.21 Å) and 8 Rh (4 at 3.21 and 4 at 3.26 Å) [LaP₆ trigonal prism; 1 more P at 3.77 Å]", "Rh1 and Rh2": "4 P at 2.47 Å, 4 Rh at 2.98 Å and 4 La at 3.26 Å [RhP₄ tetrahedron, angles 106 to 117°]", "Rh3": "3 P (1 at 2.39 and 2 at 2.43 Å), 2 Ge at 2.43 Å and 4 La at 3.21 Å", "Ge": "4 Rh at 2.43 Å, 4 P at 2.98 Å and 4 La at 3.19 Å", "P1": "4 Rh at 2.43 Å, 4 Ge at 2.98 Å and 4 La at 3.19 Å", "P2": "5 Rh (1 at 2.39 and 4 at 2.47 Å) and 4 La at 3.21 Å"}, "lowest_mixture_of_other_formulas": [{"formula": "La7Rh17P12", "space_group": "C2/m", "share_of_atoms": 0.558, "formation_energy_eV_per_atom": -1.214, "structure_is_by_analogy": true}, {"formula": "Rh4Ge3P", "space_group": "Pmc2_1", "share_of_atoms": 0.217, "formation_energy_eV_per_atom": -0.649, "structure_is_from": "our own calculations"}, {"formula": "LaP", "space_group": "Fm-3m", "share_of_atoms": 0.174, "formation_energy_eV_per_atom": -1.823, "structure_is_from": "the Materials Project"}, {"formula": "LaRh6Ge4", "space_group": "P-6m2", "share_of_atoms": 0.051, "formation_energy_eV_per_atom": -0.785, "structure_is_from": "the Materials Project"}], "energy_above_that_mixture_meV_per_atom": 36}, "notes_on_the_results": {"notes": ["Through its 6 P, La shares faces with 2 La, edges with 2 La, 9 Rh and 2 Ge, and corners with 8 La (La–P–La 124 to 136°), 10 Rh and 4 Ge. Through their 4 P, Rh1 and Rh2 each share edges with 4 La and 4 Rh, and corners with 8 La and 8 Rh (Rh–P–Rh 117 to 121°). Through its 3 P, Rh3 shares edges with 5 La and 2 Ge, and corners with 2 La, 10 Rh (Rh–P–Rh 104 to 121°) and 4 Ge. Through its 4 P, Ge shares edges with 4 La, 4 Rh and 4 Ge, and corners with 8 La, 8 Rh and 4 Ge (Ge–P–Ge 180°).", "The formation energy is relative to double hcp La, fcc Rh, diamond Ge and black P (measured enthalpies usually start from red P or else from white P, which lies higher).", "The magnetic order is undecided, since the lowest states are too close to rank with confidence. DFT often gives a metal weak moments that the real one lacks, so this one's may not be real."]}, "run_times": {"relaxation_and_ground_state": ["The learned potential PET-MAD, first guess at the structure, which DFT may not use (10 atoms): 11 s on 4 vCPUs (AMD EPYC).", "r²SCAN single point, 13 runs: from 11 s (10 atoms, 196 k-points, light settings) to 57 s (20 atoms, 98 k-points, spin-polarised, light settings) on 4 vCPUs (AMD EPYC), summing to 5.7 min.", "r²SCAN single point, 9 runs (spin-polarised): from 20 s (10 atoms, 576 k-points) to 52 s (20 atoms, 128 k-points, light settings) on 16 vCPUs (AMD EPYC), summing to 5.2 min.", "r²SCAN relaxation, 6 runs: from 11 s (10 atoms, 256 k-points, 5 steps) to 97 s (20 atoms, 147 k-points, spin-polarised, 5 steps) on 16 vCPUs (AMD EPYC), summing to 4.4 min.", "r²SCAN single point with band energies (10 atoms, 576 k-points, bands at 144 k-points, spin-polarised): 31 s on 16 vCPUs (AMD EPYC).", "Together these used 3.1 vCPU-hours."]}}